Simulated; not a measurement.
{"formula": "Nd2Cu2Cd", "space_group": "P4/mbm", "property": "electric field gradients and quadrupole couplings", "method": {"name": "r²SCAN", "program": "our DFT code", "known_error": "In our tests on 74 crystals, 83 quadrupole couplings of various elements lay typically 10% from the measured ones, and within 25% four times in five, though small ones can be far off."}, "notes": ["The gradients are for atoms at rest. Vzz is the tensor's principal value of largest size. A coupling is the size of eQVzz/h, for the isotope's tabulated quadrupole moment Q (Stone, IAEA, INDC(NDS)-0833, 2021).", "In our tests on five metals of lanthanides with 4f in the core, each relaxed in both codes, our DFT code's and VASP's gradients at atoms other than the lanthanide and Pt differed by up to a quarter, and small ones and their asymmetries by more.", "Any hyperfine field from the 4f moments of Nd is left out.", "The remaining notes are on the crystal's structure and ground state.", "A real form can lie above another if it is made at high pressure or temperature. DFT can also misrank two forms, as r²SCAN puts rutile above anatase, and hcp Co above bcc.", "Nd is calculated as trivalent, with its 4f electrons held in the core, so their moment and levels are left out. Its PAW file is pslibrary's, regenerated with an added f projector that was set by agreement with VASP."], "caution": "Some of these results are doubtful; see the notes after them.", "structure": {"cell": {"a": 7.718, "c": 3.818}, "sites": [["Nd", "4g", 0.1763, 0.6763, 0], ["Cu", "4h", 0.383, 0.883, 0.5], ["Cd", "2b", 0, 0, 0.5]], "relaxed_in": "r²SCAN", "starting_structure": "a calculated one from the Materials Project"}, "values": {"sites": {"Nd": {"Vzz_1e21_V_per_m2": null}, "Cu": {"Vzz_1e21_V_per_m2": 4.38, "asymmetry": 0.33, "Vzz_axis": "along c", "isotope": "63Cu", "quadrupole_coupling_size_MHz": 23.3, "highest_NQR_line_MHz": 11.9}, "Cd": {"Vzz_1e21_V_per_m2": 6.81, "asymmetry": 0.0}}}, "ground_state": {"method": "r²SCAN", "program": "our DFT code", "energy_above_hull_meV_per_atom": 12, "magnetic_order_without_4f_moments": "none"}, "notes_on_the_results": {"notes": ["In 10²¹ V/m², Vzz comes out as −2.8 (asymmetry 0.90) at Nd. That isn't given as a value, since the 4f electrons are frozen as a round shell, which leaves out their own gradient.", "By Löwdin's projections, Cu's d orbitals hold 9.71 electrons, and dxy + dx²−y² − (dxz + dyz)/2 − dz² is +0.01, with z along the axis of Vzz. These counts move charge from anions to cations, so they compare only between sites with like neighbours, and to about 0.03 electron. A positive imbalance makes Vzz more positive, but uneven p orbitals, which aren't counted, often outweigh it.", "At Cd, a coarser mesh of k-points may change the gradient by up to a quarter, or by 0.04 × 10²¹ V/m² where it is small.", "Where the asymmetry is near 1, Vzz's sign and axis say little.", "The remaining notes are on the crystal's structure and ground state.", "The crystal lies 12 meV per atom above another structure of this formula, one from the Materials Project in space group Cmmm."]}, "run_times": {"this_property": ["Our DFT code, r²SCAN single point with electric field gradients (10 atoms, 1,782 k-points): 14 s on 16 vCPUs (AMD EPYC).", "Our DFT code, r²SCAN single point with electric field gradients (10 atoms, 792 k-points): 30 s on 4 vCPUs (AMD EPYC).", "Our DFT code, r²SCAN single point (10 atoms, 400 k-points): 24 s on 4 vCPUs (AMD EPYC).", "Together these used 7.3 vCPU-minutes."]}}